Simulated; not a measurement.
{"step": "N2* → 2 N*", "face": "tetragonal MoSi₂(112)", "about": "Part of a network of reactions for the thermal atomic layer deposition of MoSi2 on itself. The slab was cut from the crystal at rev-vdW-DF2's lattice (a = 3.215, c = 7.867 Å), and is 8.3 Å thick, with its lowest 57% of atoms held and Si outermost. In rev-vdW-DF2 it had the lowest surface energy of 19 endings of 9 low-index faces that aren't polar, each in its smallest cell, at chemical potentials midway between those of the film's equilibria with its two neighbouring solids. In rev-vdW-DF2's tests of this slab with Cl, CO and an adatom, a finer k-mesh than the energies' moved an energy of adsorption by up to 0.02 eV (1.8%), a wider cell (where the site was the same) by 0.03 eV (2.3%), and more held layers by 0.09 eV (7.4%), where the percentages are of those energies' mean size. Its outer atoms shift off their symmetric places, in patterns that lie within 0.02 eV a cell of one another. The film is taken to be this form of the crystal, though it may grow in another, or be amorphous.", "method": "Plane-wave PAW DFT in our DFT code. rev-vdW-DF2 made the structures and vibrations, from starts that learned potentials proposed, and r²SCAN+rVV10, optB88-vdW and RPBE are single points on those structures. optB88-vdW is close kin to rev-vdW-DF2, so their agreement shows little, and RPBE has no dispersion, so it binds large fragments too weakly. A star marks what is adsorbed. Each fragment is alone in its cell on a clean face, where a film that grows is crowded and rough. Energies are electronic, with no zero-point energy unless they say so. The slab is Mo24Si60, with its lowest 48 atoms held, in a cell of 1.24 nm² by 22.5 Å, with a dipole correction. Its k-mesh is 2×2 shifted for structures and 3×3 for energies, which are extrapolated from a Gaussian smearing of 0.2 eV. Each energy had a search for lower electronic states. rev-vdW-DF2's also tested for a magnet, and the other methods have spin only where it found one. Wavenumbers are with the slab held still, so by the reduced mass the stretch of a bond to one of its atoms is too low, by up to about half where that atom is much the lighter. Reactants and products are each at their lowest found, and apart, from runs that aren't among those timed here. Free molecules and solids were relaxed in rev-vdW-DF2 too, in cells and meshes of their own, and each method has one cutoff for them and the slab. Atoms count as bonded within 1.22 times the sum of their covalent radii plus 0.1 Å, and hollows of different stacking aren't told apart.", "search": "The learned potential PET-MAD began 18 scans and 40 guesses with the bonds half made, and refined the lowest, which it also tried at 24 other places. Another learned potential climbed from 32 copies of the lowest tops. DFT tried 4 of the lowest paths, and a lower one may exist. Moves between sites and conformers are taken to be faster than the step. One calculator jumped between all these structures, which is the likely cause of any warning on its trajectory's energy.", "known_errors": ["Against 15 barriers of small molecules on Ru, Rh, Ir and NiAl, derived from measurements (three are those of functionals that match molecular beams, one of them RPBE), the mean absolute error was 0.41 eV (46% of the mean size) in rev-vdW-DF2, 0.50 (55%) in r²SCAN+rVV10, 0.35 (39%) in optB88-vdW and 0.16 (18%) in RPBE. On average rev-vdW-DF2 put the 7 from the gas 0.56 eV (77%) too low, the 5 splittings on the surface 0.29 eV (31%) too low and the 3 recombinations 0.28 eV (22%) too high. In rev-vdW-DF2, 29 differences between them of over 0.2 eV (0.87 on average) were 58% off, and 86% had the right sign. So rev-vdW-DF2 missed our pass mark (0.2 eV and 25%, with differences under 50% off and 85% right in sign). RPBE met it. Trends between faces are barely tested. No measured case had a halogen, a precursor or a large ligand, or was on Mo or a silicide.", "A random 162 steps were searched again on PET-MAD alone, about three times as hard and from another seed. In rev-vdW-DF2 its top was over 0.1 eV lower (about 14% of a typical barrier) in 24, and that much higher in 11. Only 10 of the lower ones were converged saddles that lead to the products, and those were at most 0.5 eV lower.", "As a test of the program alone, VASP made r²SCAN+rVV10 single points on the same structures for 1099 steps of smaller fragments without spin. Its barriers differed from our DFT code's by a mean 0.004 eV (0.6% of their mean size), and by at most 0.03."], "outcome": "The top is a saddle that was converged on DFT's forces, with a negative curvature along its mode. DFT relaxations from its two sides gave the structures before and after it. Those could stop at 0.05 eV/Å, so either may be a shelf and no true minimum.", "top_above_the_reactants_eV": {"rev-vdW-DF2": 1.03, "r²SCAN+rVV10": 1.06, "optB88-vdW": 1.05, "RPBE": 1.63, "range": "0.60 eV, 50% of their mean size (0.03 eV without RPBE)"}, "top_above_the_free_molecule_eV": {"rev-vdW-DF2": 0.91, "r²SCAN+rVV10": 0.94, "optB88-vdW": 0.89, "RPBE": 1.69, "range": "0.80 eV, 72% of their mean size (0.05 eV without RPBE)", "signs": "agree"}, "reaction_energy_eV": {"rev-vdW-DF2": -1.78, "r²SCAN+rVV10": -1.93, "optB88-vdW": -1.82, "RPBE": -1.1, "range": "0.83 eV, 50% of their mean size (0.15 eV without RPBE)", "signs": "agree"}, "rates": {"about": "By transition-state theory, at kT/h over the highest in free energy of the top and the two sides, with no tunnelling, diffusion or count of equivalent paths. Where two fragments meet, a constant is per site, and is to be multiplied by both coverages. The adsorbate's atoms vibrate harmonically on a rigid slab, with imaginary modes and those under 50 cm⁻¹ raised to that, which understates the entropy of what is loosely bound.", "°C": [200, 300, 400], "forward": {"rev-vdW-DF2_zero_point_change_to_the_top_eV": -0.02, "rev-vdW-DF2_prefactor_over_the_top_at_300_°C_per_s": "2.8e+09", "log10_rate_constant_per_s": {"rev-vdW-DF2": [-1.3, 0.5, 1.8], "r²SCAN+rVV10": [-1.6, 0.2, 1.5], "optB88-vdW": [-1.4, 0.4, 1.7], "RPBE": [-7.6, -4.7, -2.7], "range": [6.3, 5.2, 4.5], "range_without_RPBE": [0.3, 0.3, 0.3]}}, "backward": {"rev-vdW-DF2_zero_point_change_to_the_top_eV": -0.05, "rev-vdW-DF2_prefactor_over_the_top_at_300_°C_per_s": "1.0e+13", "log10_rate_constant_per_s": {"rev-vdW-DF2": [-16.4, -11.2, -7.6], "r²SCAN+rVV10": [-18.4, -12.9, -9.0], "optB88-vdW": [-17.1, -11.8, -8.0], "RPBE": [-15.5, -10.5, -6.9], "range": [2.9, 2.4, 2.1], "range_without_RPBE": [2.0, 1.7, 1.4]}}, "from_the_gas": {"about": "Of an ideal gas that is trapped at every collision, and then either leaves or takes this step, on 15 sites a nm².", "collisions_per_site_and_s_at_10_Pa": [15000.0, 14000.0, 13000.0], "log10_chance_per_collision": {"rev-vdW-DF2": [-13.4, -11.7, -10.4], "r²SCAN+rVV10": [-13.7, -11.9, -10.7], "optB88-vdW": [-13.2, -11.5, -10.3], "RPBE": [-21.7, -18.5, -16.3], "range": [8.5, 7.0, 6.0], "range_without_RPBE": [0.5, 0.4, 0.4]}}}, "in_rev-vdW-DF2": {"apart": {"N2*": "no bond to the slab", "N*": "N to 1 Mo and 2 Si"}, "along_the_path": {"before": {"eV_against_the_top_on_the_structures_mesh": -0.37, "parting_N1–N2_Å": 1.41, "bonded": "N to 1 Mo and 1 Si; N to 1 Mo and 2 Si"}, "top": {"eV_against_the_top_on_the_structures_mesh": 0.0, "parting_N1–N2_Å": 1.85, "bonded": "N to 1 Mo and 1 Si; N to 1 Mo and 2 Si"}, "after": {"eV_against_the_top_on_the_structures_mesh": -0.81, "parting_N1–N2_Å": 2.72, "bonded": "N to 1 Mo and 1 Si; N to 1 Mo and 2 Si"}}, "at_the_top": {"bonds_to_the_slab_Å": {"N1–Si(s)": [1.76], "N1–Mo(s)": [2.16], "N2–Si(s)": [1.79, 1.84], "N2–Mo(s)": [2.2]}, "bader_charge_e": -2.71, "bader_charges_e": {"N1": -1.15, "N2": -1.56}, "work_function_eV": {"clean": 4.58, "with_it": 4.75}, "d_band_centre_of_the_bonded_atoms_when_clean_eV": -0.28, "largest_move_of_a_slab_atom_Å": 0.79, "wavenumbers_cm-1": "428i 318 373 453 555 644", "structure_Å": "N1 0.00 0.00 0.85; N2 0.43 1.78 0.55; Mo(s) 0.54 0.43 -1.19; Si(s) -1.43 -0.64 0.05; Si(s) -0.46 3.01 -0.39; Si(s) 2.22 1.94 0.13"}}, "notes": ["No barrier was sought between the gas and its adsorbed state."], "doubts": ["Some of these results are doubtful; see the notes after them."], "notes_on_the_results": {"doubts": ["N* moves distant atoms of the slab by up to 0.46 Å, so its energy may include a change of the face itself.", "The top moves distant atoms of the slab by up to 0.57 Å, so its energy may include a change of the face itself."]}, "run_times": ["a search for a fragment's poses with the learned potential PET-MAD (86 atoms): 228 s on 16 vCPUs (AMD EPYC).", "a search for a step's saddles with the learned potential PET-MAD (86 atoms): 1,131 s on 16 vCPUs (AMD EPYC).", "rev-vdW-DF2 search for a saddle and its ends in our DFT code, with the learned potential PET-MAD choosing the steps, 2 runs (86 atoms): 329 to 724 s each on 16 vCPUs (AMD EPYC).", "rev-vdW-DF2 relaxation of a slab in our DFT code (84 atoms): 23 s on 16 vCPUs (AMD EPYC).", "rev-vdW-DF2 single point on a slab in our DFT code, with a search for lower electronic states, 3 runs (84 to 86 atoms): 14 to 354 s each on 16 vCPUs (AMD EPYC).", "r²SCAN+rVV10 single point on a slab in our DFT code, with a search for lower electronic states, 2 runs (84 to 86 atoms): 67 to 134 s each on 16 vCPUs (AMD EPYC).", "optB88-vdW single point on a slab in our DFT code, with a search for lower electronic states, 2 runs (84 to 86 atoms): 36 to 55 s each on 16 vCPUs (AMD EPYC).", "RPBE single point on a slab in our DFT code, with a search for lower electronic states, 2 runs (84 to 86 atoms): 15 to 36 s each on 16 vCPUs (AMD EPYC).", "searches for saddles and their ends with a learned potential, and not DFT (86 atoms): 22 s on one shared H100.", "rev-vdW-DF2 force constants of an adsorbate by finite differences in our DFT code (86 atoms): 113 s on 16 vCPUs (AMD EPYC)."]}